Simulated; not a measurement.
{"formula": "ScNi6Ge6", "space_group": "P6/mmm", "property": "electric field gradients and quadrupole couplings", "method": {"name": "r²SCAN", "program": "our DFT code", "known_error": "In our tests on 74 crystals, 83 quadrupole couplings of various elements lay typically 10% from the measured ones, and within 25% four times in five, though small ones can be far off."}, "notes": ["The gradients are for atoms at rest. Vzz is the tensor's principal value of largest size. A coupling is the size of eQVzz/h, for the isotope's tabulated quadrupole moment Q (Stone, IAEA, INDC(NDS)-0833, 2021). A site's number counts its element's sites in the structure's order."], "caution": "Some of these results are doubtful; see the notes after them.", "values": {"sites": {"Sc1": {"Vzz_1e21_V_per_m2": -2.58, "asymmetry": 0.0, "Vzz_axis": "along c (towards a neighbouring Ge)", "isotope": "45Sc", "quadrupole_coupling_size_MHz": 13.7, "highest_NQR_line_MHz": 2.94}, "Sc2": {"Vzz_1e21_V_per_m2": -2.61, "asymmetry": 0.12, "Vzz_axis": "along c (towards a neighbouring Ge)", "isotope": "45Sc", "quadrupole_coupling_size_MHz": 13.9, "highest_NQR_line_MHz": 2.97}, "Ni1": {"Vzz_1e21_V_per_m2": 1.54, "asymmetry": 0.93, "isotope": "61Ni", "quadrupole_coupling_size_MHz": 6.02, "highest_NQR_line_MHz": 3.42}, "Ni2": {"Vzz_1e21_V_per_m2": -1.78, "asymmetry": 0.84, "isotope": "61Ni", "quadrupole_coupling_size_MHz": 6.98, "highest_NQR_line_MHz": 3.88}, "Ge1": {"Vzz_1e21_V_per_m2": -15.6, "asymmetry": 0.0, "isotope": "73Ge", "quadrupole_coupling_size_MHz": 73.7, "highest_NQR_line_MHz": 12.3}, "Ge2": {"Vzz_1e21_V_per_m2": -8.93, "asymmetry": 0.0, "isotope": "73Ge", "quadrupole_coupling_size_MHz": 42.3, "highest_NQR_line_MHz": 7.06}, "Ge3": {"Vzz_1e21_V_per_m2": -11.3, "asymmetry": 0.0, "isotope": "73Ge", "quadrupole_coupling_size_MHz": 53.7, "highest_NQR_line_MHz": 8.95}, "Ge4": {"Vzz_1e21_V_per_m2": -11.0, "asymmetry": 0.05, "isotope": "73Ge", "quadrupole_coupling_size_MHz": 52.3, "highest_NQR_line_MHz": 8.71}, "Ge5": {"Vzz_1e21_V_per_m2": -12.6, "asymmetry": 0.6, "isotope": "73Ge", "quadrupole_coupling_size_MHz": 59.8, "highest_NQR_line_MHz": 9.66}, "Ge6": {"Vzz_1e21_V_per_m2": -12.5, "asymmetry": 0.61, "isotope": "73Ge", "quadrupole_coupling_size_MHz": 59.1, "highest_NQR_line_MHz": 9.54}}}, "structure": {"cell": {"a": 10.13, "c": 7.74}, "sites": [["Sc", "1a", 0, 0, 0], ["Sc", "3g", 0.5, 0, 0.5], ["Ni", "12n", 0.25, 0, 0.2535], ["Ni", "12o", 0.25, 0.5, 0.2467], ["Ge", "2c", "1/3", "2/3", 0], ["Ge", "2d", "1/3", "2/3", 0.5], ["Ge", "2e", 0, 0, 0.3424], ["Ge", "6i", 0.5, 0, 0.1592], ["Ge", "6l", 0.1655, 0.331, 0], ["Ge", "6m", 0.1684, 0.3368, 0.5]], "relaxed_in": "r²SCAN", "starting_structure": "a measured one from the Crystallography Open Database"}, "ground_state": {"method": "r²SCAN", "program": "our DFT code", "energy_above_hull_meV_per_atom": 41, "magnetic_order": "none"}, "notes_on_the_results": {"notes": ["The gradient at Ni1 and Ni2 is less sure than the known error says. In our repeats of gradients over 0.3 × 10²¹ V/m² that passed our other checks, our DFT code's and VASP's sizes differed by over a quarter at 17 of 48 sites of Ni and 12 of 44 of Ir, against 4% of all others.", "At Ni1, Ni2, Ge1, Ge2, Ge3, Ge4, Ge5 and Ge6, a coarser mesh of k-points may change the gradient by up to a quarter, or by 0.04 × 10²¹ V/m² where it is small.", "Where the asymmetry is near 1, Vzz's sign and axis say little."]}, "run_times": {"this_property": ["Our DFT code, r²SCAN single point with electric field gradients, 2 runs (52 atoms): 56 s (175 k-points) and 76 s (96 k-points) on 16 vCPUs (Intel Xeon)."]}}